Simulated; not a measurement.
{"formula": "CaRhPdP2", "space_group": "I-4m2", "property": "relaxed structure and formation energy", "method": {"name": "r²SCAN", "program": "dft", "known_error": "On compounds other than oxides and halides in our tests, it missed measured formation enthalpies by 0.06 eV per atom and volumes by 1.6% on average. Its competing phases and elements may have used any of our builds. Put on one zero, their energies agreed within 0.13 meV per atom in nine of ten, but about one magnetic run in fifty ended in another state."}, "notes": ["A learned potential took the relaxation's first steps, and DFT finished it. No distortion of lower symmetry was looked for, except any that an order of spins or orbitals brings, so the crystal may be unstable against one.", "The hull is built from a list of measured and predicted phases of these elements, in the same method. Most of those were relaxed by a learned potential and then loosely by DFT, which in a few left the potential's cell as it was.", "In our tests the cohesive energies of 22 transition metals missed by 0.4 eV per atom on average, and a compound carries its elements' errors in proportion.", "The states at the Fermi level are averaged over about 0.1 eV.", "Our list of phases has no other structure of this formula, so none was compared."], "structure": {"cell": {"a": 4.062, "c": 9.711}, "sites": [["Ca", "2a", 0, 0, 0], ["Rh", "2c", 0, 0.5, 0.25], ["Pd", "2d", 0, 0.5, 0.75], ["P", "4e", 0, 0, 0.3884]], "relaxed_in": "r²SCAN", "before_relaxation": {"source": "a calculated one from the Open Quantum Materials Database", "space_group": "I-4m2", "cell": {"a": 4.102, "c": 9.738}, "sites": [["Ca", "2a", 0, 0, 0], ["Rh", "2c", 0, 0.5, 0.25], ["Pd", "2d", 0, 0.5, 0.75], ["P", "4e", 0, 0, 0.3875]]}}, "values": {"formation_energy_eV_per_atom": -0.956, "energy_above_hull_meV_per_atom": 63, "cohesive_energy_eV_per_atom": 4.64, "band_gap_eV": 0.0, "states_at_fermi_level_per_eV_per_atom": 0.47, "unenhanced_sommerfeld_coefficient_mJ_per_K2_per_mol_of_atoms": 1.11, "density_g_per_cm3": 6.45, "volume_Å3_per_atom": 16.02, "magnetic_order": "none", "dimensions_of_bonding": 3, "is_polar": false, "nearest_neighbours_Å": {"P–P": 2.17, "Pd–P": 2.44, "Rh–P": 2.44, "Ca–P": 3.07}, "neighbours": {"Ca": "8 P at 3.07 Å, 4 Rh at 3.17 Å and 4 Pd at 3.17 Å", "Rh": "4 P at 2.44 Å, 4 Pd at 2.87 Å and 4 Ca at 3.17 Å [RhP₄ tetrahedron]", "Pd": "4 P at 2.44 Å, 4 Rh at 2.87 Å and 4 Ca at 3.17 Å [PdP₄ tetrahedron]", "P": "1 P at 2.17 Å, 2 Rh at 2.44 Å, 2 Pd at 2.44 Å and 4 Ca at 3.07 Å"}, "lowest_mixture_of_other_formulas": [{"formula": "CaRh2P2", "space_group": "P3_221", "share_of_atoms": 0.417, "formation_energy_eV_per_atom": -1.1, "structure_is_by_analogy": true}, {"formula": "Ca2Pd4P3", "space_group": "I-4m2", "share_of_atoms": 0.3, "formation_energy_eV_per_atom": -0.978, "structure_is_by_analogy": true}, {"formula": "Ca3Pd4P4", "space_group": "Pmmm", "share_of_atoms": 0.183, "formation_energy_eV_per_atom": -1.058, "structure_is_from": "OQMD"}, {"formula": "RhP2", "space_group": "P2_1/c", "share_of_atoms": 0.1, "formation_energy_eV_per_atom": -0.741, "structure_is_from": "the Materials Project"}], "energy_above_that_mixture_meV_per_atom": 63}, "notes_on_the_results": {"notes": ["Through its 8 P, Ca shares faces with 4 Ca, edges with 4 Ca, 4 Rh and 4 Pd, and corners with 8 Rh and 8 Pd. Through its 4 P, Rh shares edges with 4 Ca and 4 Pd, and corners with 8 Ca and 4 Rh (Rh–P–Rh 113°). Through its 4 P, Pd shares edges with 4 Ca and 4 Rh, and corners with 8 Ca and 4 Pd (Pd–P–Pd 113°).", "The formation energy is relative to fcc Ca, fcc Rh, fcc Pd (ferromagnetic in r²SCAN, unlike the real metal; the moments lower that metal by about 10 meV per Pd atom) and black P (measured enthalpies usually start from red P or else from white P, which lies higher).", "No lower state came from starting with parallel or opposed spins."]}, "run_times": {"relaxation_and_ground_state": ["The learned potential PET-MAD, first guess at the structure, which DFT may not use (5 atoms): 12 s on 4 vCPUs (AMD EPYC).", "r²SCAN single point, 11 runs: from 7 s (5 atoms, 432 k-points, light settings) to 26 s (10 atoms, 216 k-points, spin-polarised, light settings) on 4 vCPUs (AMD EPYC), summing to 2.2 min.", "r²SCAN single point (10 atoms, 256 k-points, spin-polarised, light settings): 15 s on 16 vCPUs (AMD EPYC).", "r²SCAN relaxation (5 atoms, 512 k-points, 6 steps): 16 s on 4 vCPUs (AMD EPYC).", "r²SCAN single point with band energies (5 atoms, 576 k-points, bands at 284 k-points): 26 s on 4 vCPUs (AMD EPYC).", "Together these used 17 vCPU-minutes."]}}